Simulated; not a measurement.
{"formula": "Mg2TaNb3N6", "space_group": "C2/m", "property": "electric field gradients and quadrupole couplings", "method": {"name": "r²SCAN", "program": "dft", "known_error": "In our tests on 74 crystals, 83 quadrupole couplings of various elements lay typically 10% from the measured ones, and within 25% four times in five, though small ones can be far off."}, "notes": ["The gradients are for atoms at rest. Vzz is the tensor's principal value of largest size. A coupling is the size of eQVzz/h, for the isotope's tabulated quadrupole moment Q (Stone, IAEA, INDC(NDS)-0833, 2021). A site's number counts its element's sites in the structure's order.", "Spin–orbit coupling is left out, which can move the gradients at and beside Ta. In our tests it moved some heavy elements' by next to nothing, and Bi's in Bi₂Se₃ by over half."], "caution": "Some of these results are doubtful; see the notes after them.", "structure": {"cell": {"a": 5.286, "b": 9.179, "c": 5.423, "beta": 108.66}, "sites": [["Mg", "4g", 0, 0.3349, 0], ["Ta", "2a", 0, 0, 0], ["Nb", "2d", 0, 0.5, 0.5], ["Nb", "4h", 0, 0.1839, 0.5], ["N", "4i", 0.2461, 0, 0.744], ["N", "8j", 0.2451, 0.1642, 0.2323]], "relaxed_in": "r²SCAN", "starting_structure": "a calculated one from the Alexandria database"}, "values": {"sites": {"Mg": {"Vzz_1e21_V_per_m2": -0.62, "asymmetry": 0.0, "isotope": "25Mg", "quadrupole_coupling_size_MHz": 3.0, "highest_NQR_line_MHz": 0.899}, "Ta": {"Vzz_1e21_V_per_m2": 13.8, "asymmetry": 0.4, "isotope": "181Ta", "quadrupole_coupling_size_MHz": 1059, "highest_NQR_line_MHz": 223}, "Nb1": {"Vzz_1e21_V_per_m2": 4.43, "asymmetry": 0.01, "Vzz_axis": "at 22° to its shortest bond (to N)", "isotope": "93Nb", "quadrupole_coupling_size_MHz": 34.3, "highest_NQR_line_MHz": 5.71}, "Nb2": {"Vzz_1e21_V_per_m2": 2.96, "asymmetry": 0.61, "Vzz_axis": "along b", "isotope": "93Nb", "quadrupole_coupling_size_MHz": 22.9, "highest_NQR_line_MHz": 3.69}, "N1": {"Vzz_1e21_V_per_m2": -0.99, "asymmetry": 0.55, "isotope": "14N", "quadrupole_coupling_size_MHz": 0.49, "highest_NQR_line_MHz": 0.434}, "N2": {"Vzz_1e21_V_per_m2": -1.43, "asymmetry": 0.27, "isotope": "14N", "quadrupole_coupling_size_MHz": 0.708, "highest_NQR_line_MHz": 0.578}}}, "ground_state": {"method": "r²SCAN", "program": "dft", "energy_above_hull_meV_per_atom": 106, "magnetic_order": "none"}, "notes_on_the_results": {"notes": ["By Löwdin's projections, Nb1's d orbitals hold 3.83 electrons, and dxy + dx²−y² − (dxz + dyz)/2 − dz² is +0.37, with z along the axis of Vzz; Nb2's d orbitals hold 3.92 electrons, and dxy + dx²−y² − (dxz + dyz)/2 − dz² is +0.15, with z along the axis of Vzz. These counts move charge from anions to cations, so they compare only between sites with like neighbours, and to about 0.03 electron. A positive imbalance makes Vzz more positive, but uneven p orbitals, which aren't counted, often outweigh it.", "At Mg, Ta, N1 and N2, a coarser mesh of k-points may change the gradient by up to a quarter, or by 0.04 × 10²¹ V/m² where it is small."]}, "run_times": {"this_property": ["r²SCAN single point with electric field gradients, 2 runs (12 atoms): 12 s (768 k-points) and 17 s (1,470 k-points) on 16 vCPUs (AMD EPYC).", "r²SCAN single point (12 atoms, 768 k-points): 28 s on 16 vCPUs (Intel Xeon).", "Together these used 15 vCPU-minutes."]}}